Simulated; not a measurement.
{"material": "amorphous SiO₂/largely crystalline HfO₂ with an oxide layer of 75% W and 25% Na", "family": "dipole layers between amorphous silica and largely crystalline hafnia", "design": {"dopant": "W", "codopant": "Na", "share": 25}, "added_cations_1e14_per_cm2": {"Na": 1.81, "W": 5.44}, "method": "Learned potentials made this structure. NEP89 quenched the two films, and PET-MAD relaxed them, and then, with every mass set to 25 u, melted the middle of the stack at 5000 K, held it at 3200 K for 4.5 ps, cooled it to 1400 K in 9 ps and then to 100 K, and relaxed it. r²SCAN at 500 eV (PAW, Γ point, dipole correction) then relaxed it for up to 12 steps, towards 0.12 eV/Å. Atoms tagged 0 stayed where the potentials put them, and those tagged 2 moved as one body. The undoped stacks' and crystalline oxides' values were calculated beforehand in the DFT code, with the same PAW files. A threshold shift is the vacuum step of a blank, which is the same stack with a layer of HfO₂, less this stack's.", "check_against_measurements": "This method missed its check: for six elements, differences between mean shifts were 0.32 V off, where 0.25 was allowed and predicting no change gives 0.44. That supports a large change's direction, and not its size. The other quantities are unchecked. No measured shift was compared for Na. No measured shift was compared for W.", "limits": "There is no silicon channel, gate metal or fixed charge, and the layer was put at the interface by hand. The potentials have no explicit long-range electrostatics. PET-MAD's energies favour large dipoles more than r²SCAN's do, so it probably exaggerates differences between layers. The slab's free faces can set its gap. The melt's height is fixed by an assumed volume for each oxide, which the added thickness mostly repeats.", "note": "This is one small glass. Its step scatters from glass to glass by 0.6 to 1.2 V, depending on the layer, so only the mean of many is a prediction. A state's shares are as the DFT code divides it among the atoms, and another division would give other shares.", "zero_of_the_shifts": "The blank only adds HfO₂ to HfO₂, which should shift nothing, yet its vacuum step lies 0.26 ± 0.05 V from that of the stack with no layer, for an unknown cause. So the zero of these shifts is unsure by about that much, and those from the blank were mostly more negative than the measured ones.", "threshold_shift_of_all_cells_V": {"mean": -0.614, "standard_error": 0.08, "cells": 126, "mean_from_the_stack_with_no_layer": -0.355}, "r2SCAN": {"vacuum_step_hafnia_less_silica_eV": -0.809, "slab_gap_eV": 3.278, "highest_filled_state_shares": {"Si": 0.0, "O": 0.95, "Hf": 0.04, "Na": 0.0, "W": 0.0}, "lowest_empty_state_shares": {"Si": 0.0, "O": 0.38, "Hf": 0.06, "Na": 0.0, "W": 0.56}, "threshold_shift_V": -0.699, "largest_force_left_eV_per_angstrom": 0.256, "dopants": {"Na": {"effective_coordination_number": 3.49, "oxygen_bond_angstrom": 2.393, "share_of_its_oxygens_on_Si": 0.0, "share_of_its_oxygens_on_Hf": 0.5}, "W": {"effective_coordination_number": 4.49, "oxygen_bond_angstrom": 1.832, "share_of_its_oxygens_on_Si": 0.07, "share_of_its_oxygens_on_Hf": 0.63}}, "Si_O_Si_bridges": 47, "oxygens_on_one_Si": 2, "O_O_bonds": 0}, "structure_from_the_learned_potentials": {"cell_angstrom": [10.5, 10.5, 30.0], "elements": "Si O O O O O O Si O Si O O Si O Si Si O O O O O O O Si O Si Si Si O Si O O Si O Si O O O Si Si O O O O O O Si Si O O O O O O Si Si O O O O O Si Si O O O O Si O Si O Si O Hf Hf O Hf Hf Hf O O Hf Hf O O Hf Hf O Hf O O O O O O O Hf O Hf Hf O O O Hf O O O O O O Hf O O Hf O O O Hf O O O Hf O O O Hf O Hf O O O O O O O Hf Hf O Hf Hf O O O O Na W O O W O Na O W O O O O W O O O O O O O W O O O O W", "tags": "000101010101000101100110101010011100000101101001111000110010110010111110122221212221221211212122211112212211221111111222222112211121212112212111111111111111111111111111111", "positions_angstrom": [[4.192, 7.309, 6.175], [10.113, 2.678, 6.851], [5.676, 0.878, 5.053], [4.309, 4.574, 12.055], [7.445, 2.252, 6.559], [4.205, 7.327, 12.119], [2.158, 2.069, 6.33], [5.494, 8.277, 11.716], [2.629, 6.923, 5.948], [1.252, 2.491, 12.323], [1.363, 6.406, 8.276], [2.352, 5.99, 10.779], [7.486, 5.762, 8.51], [6.693, 7.176, 8.396], [5.198, 10.013, 5.872], [8.421, 0.296, 9.676], [8.448, 8.192, 6.309], [7.638, 5.56, 10.125], [8.775, 7.922, 10.906], [10.499, 6.681, 5.908], [5.989, 3.708, 5.185], [3.683, 2.854, 10.264], [0.705, 7.964, 10.129], [3.377, 1.341, 7.125], [0.038, 1.644, 13.048], [1.363, 6.176, 6.648], [8.978, 2.183, 12.982], [5.959, 2.256, 5.935], [5.768, 9.754, 12.378], [1.162, 3.162, 7.011], [6.44, 9.789, 6.893], [8.963, 5.74, 12.371], [1.083, 6.397, 9.855], [9.698, 10.323, 10.594], [8.837, 1.728, 7.156], [5.156, 6.067, 5.816], [8.263, 9.516, 8.712], [6.666, 4.734, 7.555], [5.213, 7.354, 9.013], [9.918, 4.592, 11.682], [4.788, 8.552, 5.269], [5.382, 1.962, 12.113], [4.76, 6.039, 9.86], [4.737, 2.256, 7.035], [7.047, 0.569, 10.485], [1.644, 3.34, 8.567], [6.424, 5.077, 5.961], [6.446, 0.717, 11.98], [7.795, 1.057, 12.857], [2.834, 2.429, 12.728], [0.771, 4.062, 12.416], [8.926, 6.031, 7.826], [8.643, 1.626, 8.763], [3.774, 10.405, 6.541], [4.102, 2.949, 11.83], [8.002, 6.592, 11.362], [4.245, 7.67, 7.773], [7.83, 5.786, 5.461], [5.327, 8.548, 10.117], [1.404, 4.589, 6.325], [0.256, 8.866, 12.479], [10.123, 8.797, 10.989], [8.938, 6.659, 6.315], [8.978, 0.225, 6.543], [4.419, 4.077, 17.507], [2.813, 1.052, 8.623], [10.423, 5.321, 10.301], [2.332, 2.277, 9.581], [1.273, 1.955, 10.764], [3.895, 5.949, 11.249], [6.703, 7.222, 12.103], [8.029, 9.513, 7.101], [6.104, 9.001, 19.557], [9.544, 1.464, 24.52], [4.296, 9.297, 23.419], [0.797, 7.858, 24.944], [6.045, 1.462, 24.521], [0.802, 3.119, 19.661], [9.544, 6.713, 24.519], [0.582, 9.44, 21.254], [2.546, 8.181, 23.127], [7.794, 9.3, 23.422], [2.545, 6.71, 24.516], [2.519, 4.391, 19.409], [0.792, 5.418, 24.886], [0.795, 4.047, 23.418], [9.462, 5.86, 20.882], [7.79, 5.42, 24.893], [2.656, 0.566, 20.788], [8.072, 8.817, 17.404], [7.796, 2.612, 24.946], [1.821, 2.849, 15.13], [6.045, 2.933, 23.131], [7.994, 3.081, 17.548], [7.796, 7.862, 24.947], [4.294, 7.859, 24.945], [7.793, 4.05, 23.421], [4.257, 4.25, 21.231], [7.475, 7.649, 18.885], [6.145, 0.159, 20.741], [9.647, 1.954, 19.379], [2.545, 2.93, 23.126], [4.293, 2.609, 24.945], [4.158, 8.244, 19.603], [7.79, 0.171, 24.895], [9.533, 0.211, 22.936], [4.469, 1.56, 20.681], [2.222, 9.399, 14.598], [0.797, 2.609, 24.944], [2.54, 0.206, 22.934], [2.49, 5.742, 20.866], [7.908, 9.666, 21.304], [4.268, 9.572, 21.248], [4.154, 3.186, 19.413], [4.246, 6.823, 21.126], [2.387, 7.146, 19.281], [0.807, 4.369, 21.332], [0.795, 9.297, 23.418], [9.544, 8.185, 23.131], [6.04, 0.21, 22.935], [0.792, 0.168, 24.888], [4.295, 4.048, 23.418], [2.541, 5.456, 22.933], [7.82, 4.327, 21.318], [6.117, 4.035, 19.362], [6.045, 6.71, 24.52], [6.039, 5.459, 22.933], [5.907, 5.564, 20.802], [2.525, 1.871, 19.034], [9.98, 8.76, 15.274], [4.295, 0.168, 24.89], [0.775, 6.907, 21.013], [6.046, 8.183, 23.131], [0.917, 1.576, 21.082], [9.532, 5.46, 22.934], [8.037, 3.202, 19.591], [9.548, 0.444, 20.81], [9.544, 2.934, 23.131], [2.545, 1.461, 24.518], [9.759, 9.742, 17.081], [4.294, 5.417, 24.889], [7.56, 6.729, 20.753], [5.455, 6.599, 18.941], [10.083, 9.938, 19.118], [2.747, 5.583, 15.789], [0.791, 8.321, 19.569], [9.517, 7.467, 19.509], [5.894, 9.776, 15.763], [0.883, 8.418, 14.178], [6.631, 4.272, 15.808], [7.063, 7.923, 15.472], [3.562, 1.218, 16.554], [5.004, 0.126, 16.989], [7.457, 6.054, 17.615], [0.751, 0.655, 16.551], [9.628, 4.52, 19.427], [1.385, 6.76, 14.357], [7.685, 2.374, 15.949], [5.053, 6.443, 16.109], [6.056, 1.762, 15.826], [8.964, 3.24, 11.717], [0.941, 3.286, 17.567], [5.839, 0.856, 18.429], [4.191, 9.218, 17.718], [8.603, 2.934, 14.387], [5.838, 5.239, 17.085], [8.598, 0.854, 16.224], [0.675, 8.312, 17.739], [2.37, 9.546, 19.531], [7.592, 1.577, 20.691], [1.843, 2.035, 16.637]]}, "structure_after_r2SCAN": {"cell_angstrom": [10.5, 10.5, 30.0], "elements": "Si O O O O O O Si O Si O O Si O Si Si O O O O O O O Si O Si Si Si O Si O O Si O Si O O O Si Si O O O O O O Si Si O O O O O O Si Si O O O O O Si Si O O O O Si O Si O Si O Hf Hf O Hf Hf Hf O O Hf Hf O O Hf Hf O Hf O O O O O O O Hf O Hf Hf O O O Hf O O O O O O Hf O O Hf O O O Hf O O O Hf O O O Hf O Hf O O O O O O O Hf Hf O Hf Hf O O O O Na W O O W O Na O W O O O O W O O O O O O O W O O O O W", "tags": "000101010101000101100110101010011100000101101001111000110010110010111110122221212221221211212122211112212211221111111222222112211121212112212111111111111111111111111111111", "positions_angstrom": [[4.192, 7.309, 6.175], [10.113, 2.678, 6.851], [5.676, 0.878, 5.053], [4.281, 4.586, 12.058], [7.445, 2.252, 6.559], [4.202, 7.342, 12.109], [2.158, 2.069, 6.33], [5.493, 8.291, 11.712], [2.629, 6.923, 5.948], [1.208, 2.509, 12.301], [1.363, 6.406, 8.276], [2.345, 6.01, 10.781], [7.486, 5.762, 8.51], [6.693, 7.176, 8.396], [5.198, 10.013, 5.872], [8.414, 0.3, 9.682], [8.448, 8.192, 6.309], [7.624, 5.543, 10.117], [8.753, 7.905, 10.84], [10.499, 6.681, 5.908], [5.989, 3.708, 5.185], [3.646, 2.858, 10.291], [0.707, 7.988, 10.133], [3.377, 1.341, 7.125], [-0.009, 1.712, 13.069], [1.363, 6.176, 6.648], [8.936, 2.283, 12.97], [5.959, 2.256, 5.935], [5.783, 9.767, 12.373], [1.162, 3.162, 7.011], [6.44, 9.789, 6.893], [8.96, 5.751, 12.346], [1.082, 6.42, 9.854], [9.691, 10.318, 10.592], [8.837, 1.728, 7.156], [5.156, 6.067, 5.816], [8.263, 9.516, 8.712], [6.666, 4.734, 7.555], [5.213, 7.354, 9.013], [9.898, 4.609, 11.633], [4.788, 8.552, 5.269], [5.338, 1.964, 12.116], [4.751, 6.041, 9.855], [4.737, 2.256, 7.035], [7.058, 0.59, 10.509], [1.644, 3.34, 8.567], [6.424, 5.077, 5.961], [6.436, 0.748, 12.0], [7.768, 1.144, 12.883], [2.775, 2.452, 12.746], [0.748, 4.088, 12.38], [8.926, 6.031, 7.826], [8.643, 1.626, 8.763], [3.774, 10.405, 6.541], [4.06, 2.96, 11.861], [7.987, 6.589, 11.343], [4.245, 7.67, 7.773], [7.83, 5.786, 5.461], [5.318, 8.556, 10.108], [1.404, 4.589, 6.325], [0.123, 8.804, 12.51], [10.09, 8.786, 10.984], [8.938, 6.659, 6.315], [8.978, 0.225, 6.543], [4.777, 4.633, 17.531], [2.813, 1.052, 8.623], [10.416, 5.346, 10.266], [2.318, 2.271, 9.586], [1.243, 1.945, 10.754], [3.889, 5.962, 11.25], [6.696, 7.228, 12.075], [8.029, 9.513, 7.101], [6.366, 9.403, 19.652], [9.812, 1.998, 24.51], [4.564, 9.831, 23.408], [1.066, 8.392, 24.933], [6.313, 1.996, 24.51], [1.019, 3.669, 19.597], [9.812, 7.247, 24.508], [0.949, 10.008, 21.236], [2.814, 8.715, 23.116], [8.062, 9.834, 23.412], [2.814, 7.244, 24.506], [2.765, 4.877, 19.383], [1.06, 5.952, 24.875], [1.063, 4.581, 23.407], [9.75, 6.379, 20.87], [8.058, 5.954, 24.882], [2.888, 1.003, 20.797], [8.331, 9.532, 17.55], [8.064, 3.146, 24.936], [2.608, 3.44, 15.446], [6.314, 3.467, 23.12], [8.172, 3.774, 17.572], [8.064, 8.396, 24.936], [4.562, 8.392, 24.934], [8.062, 4.584, 23.41], [4.474, 4.778, 21.229], [7.752, 8.166, 18.85], [6.391, 0.654, 20.695], [9.864, 2.468, 19.392], [2.813, 3.464, 23.115], [4.561, 3.143, 24.934], [4.423, 8.723, 19.586], [8.058, 0.705, 24.884], [9.801, 0.745, 22.925], [4.635, 2.065, 20.655], [2.248, 9.765, 14.3], [1.066, 3.143, 24.934], [2.809, 0.74, 22.924], [2.749, 6.238, 20.853], [8.201, 10.18, 21.264], [4.515, 10.079, 21.238], [4.429, 3.702, 19.418], [4.52, 7.321, 21.09], [2.644, 7.633, 19.251], [1.051, 4.915, 21.307], [1.064, 9.831, 23.408], [9.812, 8.719, 23.12], [6.308, 0.744, 22.924], [1.06, 0.702, 24.877], [4.563, 4.582, 23.407], [2.81, 5.99, 22.923], [8.13, 4.845, 21.323], [6.352, 4.445, 19.504], [6.313, 7.244, 24.509], [6.307, 5.993, 22.922], [6.176, 6.057, 20.796], [2.822, 2.396, 18.781], [10.068, 9.274, 15.344], [4.564, 0.701, 24.88], [1.052, 7.456, 21.005], [6.314, 8.717, 23.121], [1.236, 2.136, 20.982], [9.801, 5.994, 22.923], [8.274, 3.708, 19.615], [9.798, 0.959, 20.802], [9.813, 3.468, 23.12], [2.813, 1.995, 24.507], [10.029, 10.38, 17.099], [4.563, 5.95, 24.879], [7.839, 7.206, 20.69], [5.756, 6.989, 18.889], [10.455, 10.508, 19.114], [2.875, 5.74, 15.742], [1.076, 8.83, 19.512], [9.796, 7.998, 19.488], [6.23, 10.278, 15.65], [0.89, 8.73, 14.206], [6.866, 4.816, 15.694], [7.608, 8.518, 15.527], [3.808, 1.328, 16.576], [5.349, 0.461, 16.988], [7.659, 6.816, 17.322], [1.048, 1.166, 16.38], [9.877, 5.049, 19.401], [1.416, 7.126, 14.605], [7.84, 2.954, 16.011], [5.152, 6.923, 15.965], [6.242, 2.282, 16.045], [8.957, 3.253, 11.631], [1.044, 3.67, 17.531], [6.071, 1.215, 18.515], [4.667, 9.449, 17.654], [8.586, 3.2, 14.268], [6.064, 5.847, 16.953], [8.842, 1.501, 16.367], [0.924, 8.832, 17.706], [2.696, 10.05, 19.435], [7.826, 2.076, 20.703], [2.198, 2.459, 16.806]]}, "run_times": ["melt and quench of 2 cells with the learned potential PET-MAD, 64 runs (171 atoms): 2,325 to 6,696 s each on 4 vCPUs (AMD EPYC, Intel Xeon).", "r²SCAN relaxation, 127 runs (171 atoms): 141 to 1,203 s each on 16 vCPUs (AMD EPYC, Intel Xeon).", "HSE06 single point, 4 runs (171 atoms): 728 to 1,085 s each on 16 vCPUs (AMD EPYC, Intel Xeon)."]}